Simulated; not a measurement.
{"formula": "Pd7Ag", "space_group": "Fm-3m", "property": "optical response and colour of a metal", "method": {"name": "r²SCAN", "program": "dft", "known_error": "In our tests on 21 metals, its reflectance near 633 nm missed the measured one by 4 percentage points in the median, but by 19 to 28 in copper, TiN and AuAl₂, and in an earlier test by 38 in VN."}, "notes": ["The spectrum is that of independent particles, without local fields or spin–orbit coupling. The free electrons' damping isn't calculated, but taken as 0.1 eV. The transitions between bands are smeared by 0.1 eV, and their lifetimes, which would smooth peaks and dips, are left out.", "A reflectance is a flat surface's at normal incidence, and the colour is that of its mirror reflection in daylight. They and ε are means over polarisations. The film is free-standing and has that mean ε, and the sunlight is AM1.5G. The sphere is far smaller than the wavelength, and a value for a range is a mean over photon energy.", "These are the figures of the magnetic order that is given, and can change much with that order. The plasma energy and colour can be far off if the moments are false.", "The lowest plasmon is taken as the first energy at which ε₁ rises through zero with an ε₂ under 2, or under 5 if that zero is sharp. The strongest peak of energy loss can lie far higher."], "caution": "The crystal's structure or ground state is in some doubt; see the notes after the results.", "values": {"unscreened_plasma_energy_of_free_electrons_eV": 6.31, "lowest_plasmon_eV": 7.71, "interband_onset_eV": null, "reflectance_percent": {"450 nm": 64, "550 nm": 67, "633 nm": 70, "650 nm": 70}, "permittivity_at_633_nm": {"ε1": -13, "ε2": 17}, "interband_ε2": {"0.5 eV": 64, "0.75 eV": 49, "1 eV": 33, "1.25 eV": 28, "1.5 eV": 24, "2 eV": 16, "3 eV": 9.0, "5 eV": 5.0}, "plasmonic_quality_−ε1/ε2_at_633_nm": 0.79, "colour_CIELAB": {"L*": 86, "a*": 0, "b*": 2, "C*": 2}, "sunlight_absorbed_by_an_opaque_piece_percent": 26, "daylight_through_a_10_nm_film_percent": 25, "absorption_of_a_small_sphere_in_water_um2_per_um3": {"400 to 700 nm": 17, "700 to 1350 nm": 3.3}, "mean_interband_ε2_from_800_to_2500_nm": 38}, "structure": {"cell": {"a": 7.868}, "sites": [["Pd", "4a", 0, 0, 0], ["Pd", "24d", 0, 0.25, 0.25], ["Ag", "4b", 0.5, 0.5, 0.5]], "relaxed_in": "r²SCAN", "starting_structure": "a calculated one from the Alexandria database"}, "ground_state": {"method": "r²SCAN", "program": "dft", "energy_above_hull_meV_per_atom": 3, "magnetic_order": "ferromagnetic"}, "notes_on_the_results": {"notes": ["With the transitions between bands, the lowest plasmon lies at 7.71 eV, where the mean ε₁ rises through zero and ε₂, with the free electrons' part, is 1.7.", "The mean ε₂ of the transitions between bands is already over 1 at 0.3 eV, the lowest energy that is looked at, so no onset is given. A clear window, in which it stays under 1 just above the plasmon, is looked for only where the plasmon lies under 5 eV.", "The absorption of a small sphere of it in water has no strong, clear peak between 0.5 and 5 eV, but rises to 103 μm² per μm³ by 5 eV. The sphere's plasmon needs ε₁ near −3.5 and a small ε₂.", "The remaining notes are on the crystal's structure and ground state.", "DFT often gives a metal weak moments that the real one lacks, so this one's may not be real."]}, "run_times": {"this_property": ["r²SCAN single point with independent-particle optics (8 atoms, 9×9×9 k-mesh, 73 empty bands, spin-polarised): 13 min on 4 vCPUs (AMD EPYC)."]}}